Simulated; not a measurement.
{"formula": "Mg4Ir2GaSi", "space_group": "P-6m2", "property": "plasma frequency and Fermi velocity", "method": {"name": "r²SCAN", "program": "The DFT code and BoltzTraP2 26.3.1", "known_error": "In our tests on 28 metals, its plasma frequencies missed the measured ones by 13% in the median and were mostly too high, most of all in the magnets Fe and FeSn, at 1.7 and 2.6 times the measured."}, "notes": ["BoltzTraP2 interpolated the bands from 768 irreducible k-points. The sums over the Fermi surface are at 300 K, without spin–orbit coupling. The plasma frequency is Drude's, unscreened. All electrons are taken to have one mean free path λ, which isn't calculated. Correlations that make electrons heavier are left out."], "values": {"plasma_frequency_eV": 5.23, "rms_fermi_velocity_1e5_m_per_s": 5.83, "resistivity_times_mean_free_path_1e-16_ohm_m2": 12.7, "lowest_plasma_frequency_eV": 2.35, "highest_plasma_frequency_eV": 6.19, "resistivity_times_mean_free_path_along_best_axis_1e-16_ohm_m2": 9.95, "resistivity_times_mean_free_path_along_worst_axis_1e-16_ohm_m2": 29.1}, "structure": {"cell": {"a": 4.228, "c": 8.808}, "sites": [["Mg", "2g", 0, 0, 0.3326], ["Mg", "2h", "1/3", "2/3", 0.167], ["Ir", "1a", 0, 0, 0], ["Ir", "1d", "1/3", "2/3", 0.5], ["Ga", "1e", "2/3", "1/3", 0], ["Si", "1f", "2/3", "1/3", 0.5]], "relaxed_in": "r²SCAN", "starting_structure": "a calculated one from the Open Quantum Materials Database"}, "ground_state": {"method": "r²SCAN", "program": "dft", "energy_above_hull_meV_per_atom": 17, "magnetic_order": "none"}, "notes_on_the_results": {"notes": ["The plasma frequency is 6.19 eV in the ab plane and 2.35 along c, with a root mean square of 5.23. On their own k-mesh, these sums have 0.53 states per eV and atom at the Fermi level.", "The resistivity times λ is 9.95 × 10⁻¹⁶ Ω m² in the ab plane and 29.1 along c, with a harmonic mean of 12.7."]}, "run_times": {"this_property": ["r²SCAN single point with band energies, 2 runs (8 atoms, 405 k-points): 15 s (bands at 64 k-points) and 32 s (bands at 150 k-points) on 4 vCPUs (AMD EPYC).", "r²SCAN single point with band energies, 5 runs (8 atoms, 405 k-points): from 11 s (bands at 312 k-points) to 19 s (bands at 320 k-points) on 16 vCPUs (AMD EPYC), summing to 81 s.", "BoltzTraP2, band interpolation and Boltzmann transport, 4 runs (8 atoms): from 9 s (5 bands, 312 irreducible k-points) to 12 s (5 bands, 768 irreducible k-points) on 4 vCPUs (AMD EPYC), summing to 42 s.", "Together these used 28 vCPU-minutes."]}}